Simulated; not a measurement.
{"material": "amorphous Sn₆₆Si₂₇Zn₇ oxide", "nominal_atomic_percent": {"O": 65.87, "Si": 9.22, "Sn": 22.53, "Zn": 2.39}, "how_its_cells_were_made": "The learned potential PET-MAD-S 1.6 cooled 6 melts of about 98 atoms (starting temperature 3700 to 4100 K) at 81 to 90 K/ps, with its pressure corrected to DFT's, to 45% of their starting temperature, and then to 300 K in a few ps. VASP, in r²SCAN+rVV10 without spin, then relaxed each glass's atoms and volume at 0 K. Springs kept the hot anions from pairing. So fast a quench leaves more disorder than a real glass has, and the composition may really crystallise or unmix.", "cell": "Number 4 of 6. One cell's values scatter about the glass's.", "atoms_in_the_cell": {"O": 65, "Si": 9, "Sn": 22, "Zn": 3}, "structure": {"method": "A learned potential's quench, last relaxed in r²SCAN+rVV10 by our DFT code.", "cubic_cell_side_angstrom": 10.922, "positions_angstrom": {"O": [[6.57, 9.61, 9.76], [6.08, 2.75, 4.39], [1.69, 7.89, 6.61], [5.94, 10.49, 4.53], [7.41, 10.2, 6.84], [7.92, 4.07, 7.41], [3.73, 2.19, 7.65], [2.72, 1.68, 10.53], [9.88, 7.11, 0.24], [0.23, 5.52, 5.46], [3.24, 6.34, 4.29], [9.04, 9.21, 10.53], [3.65, 6.27, 8.1], [9.18, 0.88, 5.31], [7.7, 7.42, 8.7], [0.89, 3.77, 10.84], [1.1, 2.37, 5.97], [8.72, 6.66, 6.37], [0.29, 3.18, 3.16], [8.92, 6.33, 3.71], [10.21, 5.94, 8.71], [1.58, 6.32, 10.67], [1.05, 1.53, 8.5], [0.72, 0.24, 3.97], [9.57, 2.06, 10.37], [3.14, 8.09, 9.77], [4.33, 4.08, 5.96], [0.64, 8.39, 9.28], [0.62, 10.53, 6.43], [5.52, 5.4, 3.37], [10.11, 9.28, 2.08], [1.1, 1.14, 1.54], [0.15, 10.83, 10.26], [5.58, 7.06, 5.54], [5.6, 7.26, 10.26], [10.34, 8.26, 5.01], [9.74, 9.48, 7.84], [7.94, 8.66, 4.97], [8.49, 4.46, 10.31], [7.75, 8.15, 1.7], [6.49, 1.84, 6.64], [9.35, 3.69, 5.05], [5.43, 9.5, 1.17], [7.44, 0.29, 0.81], [10.27, 3.28, 7.78], [4.04, 6.38, 1.21], [1.71, 4.13, 7.89], [4.29, 4.27, 9.67], [0.96, 6.12, 2.99], [5.05, 0.68, 10.57], [5.41, 8.34, 7.81], [3.44, 0.95, 4.8], [1.66, 8.78, 0.89], [3.86, 9.29, 5.95], [2.67, 10.19, 8.33], [7.74, 1.13, 8.75], [5.12, 7.98, 3.19], [4.99, 1.44, 2.27], [9.51, 4.78, 1.58], [6.87, 5.68, 1.04], [7.26, 3.28, 1.68], [1.86, 8.89, 3.87], [5.25, 0.05, 7.87], [3.54, 3.6, 2.17], [3.06, 10.66, 2.34]], "Si": [[1.67, 7.96, 10.49], [6.19, 10.55, 0.11], [9.18, 8.44, 1.05], [0.91, 2.8, 7.49], [7.98, 4.55, 0.98], [6.74, 0.55, 7.6], [6.36, 8.15, 9.13], [4.84, 6.63, 4.18], [8.94, 7.35, 4.93]], "Sn": [[8.54, 2.97, 8.94], [9.55, 7.86, 9.09], [10.63, 5.29, 10.69], [10.7, 1.94, 4.57], [3.66, 4.28, 7.78], [3.83, 6.12, 10.18], [1.03, 10.04, 2.27], [0.64, 1.84, 10.58], [3.82, 0.79, 9.06], [2.22, 10.35, 5.24], [9.43, 9.94, 5.89], [0.64, 10.32, 8.43], [4.95, 10.37, 2.9], [6.0, 8.98, 5.84], [1.37, 7.13, 4.8], [3.1, 1.68, 1.6], [5.55, 3.49, 2.66], [5.93, 7.36, 1.43], [9.69, 5.03, 6.85], [10.32, 4.91, 3.52], [4.69, 2.13, 5.76], [3.34, 8.23, 7.65]], "Zn": [[2.76, 5.49, 2.45], [8.94, 0.23, 10.57], [7.62, 3.03, 5.57]]}}, "density": {"method": "The volume that VASP's r²SCAN+rVV10 gave after the learned potential's quench.", "known_error": "It was 4% from the measured density (root mean square) in 45 oxide glasses and dense films.", "g_per_cm3": 5.23}, "thermal_conductivity": {"method": "Calculated by the harmonic theory of Allen and Feldman, in r²SCAN+rVV10 without spin, by our plane-wave PAW DFT code. That relaxed the cell's atoms again at its volume, to 0.003 eV/Å, and found its force constants by perturbation theory, at 500 eV and Γ. They were interpolated to 4×4×4 wavevectors, with the long-ranged forces of the Born charges. A mode's diffusivity sums its couplings to the others by the heat flux, and we gave that sum's delta function a Gaussian's standard deviation of 1.2 meV, which is four spacings of the lower half of the modes. The modes have Bose–Einstein statistics, and the structure is frozen at every temperature. Anharmonicity, the long free paths of sound waves, any electrons' heat and a film's interfaces are left out.", "known_error": "It usually reads low, and it failed its check on films. For about 55 bulk oxide glasses at room temperature, it gave a median 0.8 of the measured value, and 0.65 to 1.1 for eight in ten. About a quarter of those were measured as diffusivities, which we multiplied by our own heat capacities. For 19 oxide and nitride films the median was 0.8 too, but that range was 0.5 to 1.6, and it predicted the changes between one laboratory's films no better than assuming none. In–Zn and In–Ga–Zn oxides read 0.45 to 0.75, and no oxide of Hf or Zr could be checked. Other temperatures are nearly unchecked, and the cold values can be much lower still, as Si₃N₄'s was at 100 K.", "at_300_k_w_per_m_k": 0.635, "along_x_y_and_z_at_300_k_w_per_m_k": [0.612, 0.689, 0.604], "by_temperature_w_per_m_k": {"100 K": 0.373, "150 K": 0.482, "200 K": 0.553, "250 K": 0.601, "300 K": 0.635, "400 K": 0.677, "500 K": 0.701, "600 K": 0.716}}, "dielectric_response": {"method": "Perturbation theory in r²SCAN+rVV10 by our DFT code, on a shifted 2×2×2 mesh, with the ions' part from the harmonic modes at Γ. One soft mode can dominate that part in a cell.", "known_error": "These weren't themselves checked against measurements. In 356 oxide cells both constants were a median 2% above those of a method in VASP, whose static constant erred by about 25% against measured oxides. That one was 1.6 to 1.8 times too high for five of nine films with much La or Zr, and only 0.4 to 0.6 of the four highest measured constants, those of Nb₂O₅, SrTa₂O₆, LaLuO₃ and a bismuth borate.", "electronic_dielectric_constant": 3.55, "static_dielectric_constant": 11.3, "mean_born_charges_e": {"O": -1.9, "Si": 3.32, "Sn": 3.96, "Zn": 2.22}}, "run_times": ["r²SCAN+rVV10 relaxation, perturbation theory with a field and Allen–Feldman sums in our DFT code (99 atoms): 518 s on 16 vCPUs (AMD EPYC)."]}